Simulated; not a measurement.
{"formula": "Ba4RhSbO8", "space_group": "Cmmm", "property": "electronic permittivity and Born charges", "method": {"name": "HSE06 perturbation theory, with the ions held, on the structure from r²SCAN", "program": "dft", "known_error": "In our tests of HSE06 on 19 crystals without moments, the electronic permittivity was typically 2% from the measured one, and at worst 35% too low."}, "notes": ["The indices and the reflectance, at normal incidence, hold well below the gap and above the vibrations, and the polarisability is by Clausius and Mossotti's relation. A single permittivity is a mean over directions, and the single index and the reflectance follow from the mean electronic permittivity. The principal indices are listed lowest first, and the birefringence is their spread.", "Tensors have x along a and y in the plane of a and b, and a Born tensor is that of the atom at its site's listed position, with a row for each direction of the field. An element's sites are numbered in the structure's order.", "The structure's stability wasn't tested in HSE06.", "The values leave out spin–orbit coupling."], "caution": "Some of these results are doubtful; see the notes after them.", "values": {"electronic_permittivity": 4.29, "refractive_index": 2.07, "principal_refractive_indices": [2.058, 2.062, 2.092], "birefringence": 0.034, "reflectance_below_the_gap": 0.122, "electronic_polarisability_Å3_per_formula_unit": 27.6, "electronic_permittivity_tensor": [[4.24, 0, 0], [0, 4.38, 0], [0, 0, 4.25]], "born_charges_e": [{"site": "Ba1", "mean": 2.77, "tensor": [[2.76, 0, 0], [0, 3.09, 0], [0, 0, 2.47]]}, {"site": "Ba2", "mean": 2.73, "tensor": [[2.58, 0, 0], [0, 2.76, 0], [0, 0, 2.86]]}, {"site": "Rh", "mean": 2.72, "tensor": [[2.83, 0, 0], [0, 2.37, 0], [0, 0, 2.98]]}, {"site": "Sb", "mean": 5.38, "tensor": [[6.17, 0, 0], [0, 3.97, 0], [0, 0, 6.0]]}, {"site": "O1", "mean": -2.41, "tensor": [[-1.87, 0, 0], [0, -3.49, 0], [0, 0, -1.87]]}, {"site": "O2", "mean": -2.32, "tensor": [[-2.18, 0, 0], [0, -2.62, 0], [0, 0, -2.16]]}, {"site": "O3", "mean": -2.42, "tensor": [[-2.89, 0, -1.08], [0, -1.45, 0], [-1.1, 0, -2.9]]}]}, "structure": {"cell": {"a": 5.76, "b": 13.321, "c": 5.76}, "sites": [["Ba", "4i", 0, 0.3535, 0], ["Ba", "4j", 0, 0.144, 0.5], ["Rh", "2a", 0, 0, 0], ["Sb", "2c", 0.5, 0, 0.5], ["O", "4i", 0, 0.158, 0], ["O", "4j", 0, 0.3509, 0.5], ["O", "8o", 0.2535, 0, 0.2576]], "relaxed_in": "r²SCAN", "starting_structure": "a guess, made by putting other elements into another crystal's structure, and relaxing or resizing it with learned potentials"}, "ground_state": {"method": "r²SCAN", "program": "dft", "energy_above_hull_meV_per_atom": 0, "magnetic_order": "none"}, "notes_on_the_results": {"notes": ["Where the gap without exact exchange is narrow or closed, as it is here, HSE06's electronic permittivity can be far off.", "The remaining notes are on the crystal's structure and ground state.", "In our tests on compounds of Rh, Ir, Pd, Pt or Au with oxygen or a halogen, so narrow a gap in r²SCAN was typically 45 to 65% narrower than HSE06's, which may itself be too wide."]}, "run_times": {"this_property": ["HSE06 single point (14 atoms, 36 k-points): 11 s on 16 vCPUs (AMD EPYC).", "HSE06 DFPT permittivity and Born charges with their ground state (14 atoms, 36 k-points, further k-points of its own for the field's response): 69 s on 16 vCPUs (AMD EPYC).", "Together these used 21 vCPU-minutes."]}}